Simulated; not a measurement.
{"formula": "KTl2MoF6", "space_group": "Fm-3m", "property": "magnetic ground state among collinear orders", "method": {"name": "r²SCAN+U (U = 2.7 eV on Mo)", "program": "dft", "known_error": "On oxides and halides with a U in our tests, it told rightly whether a magnet has a net moment or is an antiferromagnet in 158 of 184, missed measured ordered moments by 0.3 μB on average, and gave an order to 10 of 11 that really have none. Its competing phases and elements may have used one too. Put on one zero, their energies agreed within 0.13 meV per atom in nine of ten, but about one magnetic run in fifty ended in another state."}, "notes": ["The moments are spins alone, and a site's is that within a sphere whose radius is about 0.4 of its atom's shortest bond. That holds only a third to three quarters of a 4d or 5d ion's spin.", "The values with spin–orbit coupling rest on a further run, with no atom moved and the spins started along c. All the others leave it out.", "The gap in r²SCAN+U may be too narrow, but a U on Mo or W can also open a gap in a crystal that is really a metal."], "caution": "Some of these results are doubtful; see the notes after them.", "structure": {"cell": {"a": 9.056}, "sites": [["K", "4a", 0, 0, 0], ["Tl", "8c", 0.25, 0.25, 0.25], ["Mo", "4b", 0.5, 0.5, 0.5], ["F", "24e", 0.2731, 0, 0]], "relaxed_in": "r²SCAN+U (U = 2.7 eV on Mo)", "starting_structure": "a measured one from the Crystallography Open Database"}, "values": {"magnetic_order": "ferromagnetic", "kind_of_order_is_decided_in_this_method": false, "net_moment_μB_per_formula_unit": 3.0, "magnetisation_T": 0.19, "site_moments_μB": {"Mo": 1.73, "F": 0.03}, "with_spin_orbit": {"sizes_of_spin_moments_μB": {"Mo": 1.73}, "net_spin_moment_μB_per_formula_unit": 3.0}, "without_it_on_the_same_k_points": {"sizes_of_spin_moments_μB": {"Mo": 1.73}, "net_spin_moment_μB_per_formula_unit": 3.0}, "list_of_orders": [{"order": "spins opposed in 2/3 of the Mo–Mo pairs at 6.40 Å", "energy_meV_per_magnetic_atom": -0.1}, {"order": "spins opposed in half of the Mo–Mo pairs at 6.40 Å", "energy_meV_per_magnetic_atom": -0.1}, {"order": "parallel spins", "energy_meV_per_magnetic_atom": 0}, {"order": "no moments", "energy_meV_per_magnetic_atom": 3867}]}, "ground_state": {"method": "r²SCAN+U", "program": "dft", "energy_above_hull_meV_per_atom": 14}, "notes_on_the_results": {"notes": ["By their coarse meshes of k-points, the list's energies can be several meV off.", "The lowest orders that were compared lie within 1 meV per magnetic atom of each other, so in this method the crystal would order only below about 10 K, if at all, unless other pairs of spins couple more strongly.", "The magnetic order is undecided, since the lowest states are too close to rank with confidence. One of them has opposed spins and no net moment, and the values are for another.", "No state is clearly lower than this one, of those found from four collinear starts. The list's distances and energies, per Mo, are from rougher runs with fewer k-points, on the structure relaxed from parallel spins. With the full k-points, and relaxed only where that promised a gain, the best other state lies 0.1 meV per Mo lower. That is so slight that parallel spins are shown by convention. In the rougher runs, an opposed order at −0.1 meV per Mo has a gap in r²SCAN+U that is 0.07 eV wider than parallel spins'. In the list, the state at +3867 is a metal."]}}